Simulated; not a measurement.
{"formula": "K2PtCl4", "space_group": "P4/mmm", "property": "band gap", "method": {"name": "HSE06, without phonons or spin–orbit coupling, but for the values that name the coupling", "program": "dft", "known_error": "We have no test on such crystals, and in our tests on nine compounds of Pd, Pt or Ir without moments, none an oxide, fluoride or chloride, HSE06 missed the measured gap by 0.3 eV on average, either way."}, "notes": ["If this gap lies between the filled and the empty d levels of Pt, excitations within that shell can absorb light far below it.", "The change that spin–orbit coupling makes to the gap is from HSE06 made self-consistent with it."], "structure": {"cell": {"a": 6.958, "c": 4.045}, "sites": [["K", "2e", 0, 0.5, 0.5], ["Pt", "1a", 0, 0, 0], ["Cl", "4j", 0.2351, 0.2351, 0]], "relaxed_in": "r²SCAN+rVV10", "starting_structure": "a measured one from the Crystallography Open Database"}, "values": {"band_gap_eV": 3.28, "gap_type": "indirect", "valence_top_at": "A", "conduction_bottom_at": "M", "least_direct_gap_eV": 3.38, "least_direct_gap_at": "M", "band_gap_with_spin_orbit_eV": 3.09, "least_direct_gap_with_spin_orbit_eV": 3.13}, "ground_state": {"method": "r²SCAN+rVV10", "program": "dft", "energy_above_hull_meV_per_atom": 16, "band_gap_eV": 2.06, "band_gap_with_spin_orbit_eV": 1.84, "magnetic_order": "none"}, "run_times": {"this_property": ["HSE06 single point with band energies (7 atoms, 54 k-points, bands at 5 k-points): 15 s on 16 vCPUs (AMD EPYC).", "HSE06 single point (7 atoms, 16 k-points): 7 s on 16 vCPUs (AMD EPYC).", "HSE06+SOC single point (7 atoms, 16 k-points): 22 s on 16 vCPUs (AMD EPYC).", "Together these used 12 vCPU-minutes."]}}